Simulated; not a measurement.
{"formula": "Zr3ZnC", "space_group": "Cmmm", "property": "optical response and colour of a metal", "method": {"name": "r²SCAN", "program": "dft", "known_error": "In our tests on 21 metals, its reflectance near 633 nm missed the measured one by 4 percentage points in the median, but by 19 to 28 in copper, TiN and AuAl₂, and in an earlier test by 38 in VN."}, "notes": ["The spectrum is that of independent particles, without local fields or spin–orbit coupling. The free electrons' damping isn't calculated, but taken as 0.1 eV. The transitions between bands are smeared by 0.1 eV, and their lifetimes, which would smooth peaks and dips, are left out.", "A reflectance is a flat surface's at normal incidence, and the colour is that of its mirror reflection in daylight. They and ε are means over polarisations. The film is free-standing and has that mean ε, and the sunlight is AM1.5G. The sphere is far smaller than the wavelength, and a value for a range is a mean over photon energy.", "The lowest plasmon is taken as the first energy at which ε₁ rises through zero with an ε₂ under 2, or under 5 if that zero is sharp. The strongest peak of energy loss can lie far higher. Over 8 eV ε₁ often grazes zero, so the plasmon can be many eV wide, and another zero could have counted. Its energy hasn't been tested against measurement."], "caution": "The crystal's structure or ground state is in some doubt; see the notes after the results.", "values": {"unscreened_plasma_energy_of_free_electrons_eV": 3.09, "least_unscreened_plasma_energy_over_polarisations_eV": 2.02, "polarisation_of_plasmon_and_onset": "along c", "lowest_plasmon_eV": 16.61, "interband_onset_eV": null, "reflectance_percent": {"450 nm": 45, "550 nm": 49, "633 nm": 53, "650 nm": 53}, "permittivity_at_633_nm": {"ε1": 0.61, "ε2": 19}, "interband_ε2": {"0.5 eV": 41, "0.75 eV": 32, "1 eV": 26, "1.25 eV": 26, "1.5 eV": 26, "2 eV": 18, "3 eV": 12, "5 eV": 8.6}, "colour_CIELAB": {"L*": 76, "a*": 2, "b*": 5, "C*": 5}, "sunlight_absorbed_by_an_opaque_piece_percent": 46, "daylight_through_a_10_nm_film_percent": 28, "width_of_hyperbolic_range_eV": 0.0, "absorption_of_a_small_sphere_in_water_um2_per_um3": {"400 to 700 nm": 17, "700 to 1350 nm": 5.1}, "mean_interband_ε2_from_800_to_2500_nm": 30}, "structure": {"cell": {"a": 8.91, "b": 12.206, "c": 3.352}, "sites": [["Zr", "4i", 0, 0.3049, 0], ["Zr", "8q", 0.194, 0.1312, 0.5], ["Zn", "2a", 0, 0, 0], ["Zn", "2c", 0.5, 0, 0.5], ["C", "4e", 0.25, 0.25, 0]], "relaxed_in": "r²SCAN", "starting_structure": "a calculated one from the Alexandria database"}, "ground_state": {"method": "r²SCAN", "program": "dft", "energy_above_hull_meV_per_atom": 82, "magnetic_order": "none"}, "notes_on_the_results": {"notes": ["The free electrons' plasma energy is 3.09 eV (2.4 along a, 2.0 along b and 4.4 along c). The plasmon is given for light polarised along c, where the crystal conducts best. That polarisation's ε₁ first rises through zero at 1.14 eV, but with an ε₂ of 21 that is too damped to count as a plasmon. The lowest zero that is sharp, or has little loss, is the plasmon at 16.61 eV.", "For light polarised along c, the ε₂ of the transitions between bands is already over 1 at 0.3 eV, the lowest energy that is looked at, so no onset is given. A clear window, in which it stays under 1 just above the plasmon, is looked for only where the plasmon lies under 5 eV.", "At 633 nm, by axis, ε is −2.2 + 15i along a, 4.2 + 24i along b and −0.22 + 17i along c. Depending on the polarisation, it reflects 52% along a, 54% along b and 52% along c, a contrast of 2 points.", "The absorption of a small sphere of it in water has no strong, clear peak between 0.5 and 5 eV, but rises to 53 μm² per μm³ by 5 eV. The sphere's plasmon needs ε₁ near −3.5 and a small ε₂.", "From 4.29 eV to 6.12 eV, ε₁ is negative for one polarisation and positive for another, and that is the widest of several such stretches. But to count as hyperbolic it has to be larger in size than ε₂ in both, and no such range is 0.05 eV wide. Within that stretch it comes nearest at 5.08 eV, where ε is 0.94 + 7.8i along a, −1.1 + 9.2i along b and −0.03 + 8.6i along c.", "The remaining notes are on the crystal's structure and ground state.", "The crystal lies 82 meV per atom above another structure of this formula, one from Alexandria in space group Cmcm."]}, "run_times": {"this_property": ["r²SCAN single point with independent-particle optics (10 atoms, 336 k-points, 168-point k-mesh for the optics, 138 bands, k·p interpolation between the k-points): 55 s on 4 vCPUs (AMD EPYC)."]}}